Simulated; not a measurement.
{"formula": "MgTiAuIn", "space_group": "P4mm", "property": "magnetic ground state among collinear orders", "method": {"name": "r²SCAN", "program": "dft", "known_error": "On metals with no moment on V to Ni or in an f shell in our tests, it told rightly whether a magnet has a net moment or is an antiferromagnet in 4 of 7, gave moments to 7 of 18 that have no magnetic order, and made weak magnets' moments several times too large. Its competing phases and elements may have used any of our builds. Put on one zero, their energies agreed within 0.13 meV per atom in nine of ten, but about one magnetic run in fifty ended in another state."}, "notes": ["The moments are spins alone, and a site's is that within a sphere whose radius is about 0.4 of its atom's shortest bond.", "The values with spin–orbit coupling rest on a further run, with no atom moved and the spins started along c. All the others leave it out.", "r²SCAN can give a metal moments that are too large, or that the real one lacks, and can choose the wrong order."], "caution": "Some of these results are doubtful; see the notes after them.", "structure": {"cell": {"a": 3.15, "c": 7.683}, "sites": [["Mg", "1a", 0, 0, 0], ["Ti", "1a", 0, 0, 0.441], ["Au", "1b", 0.5, 0.5, 0.2224], ["In", "1b", 0.5, 0.5, 0.708]], "relaxed_in": "r²SCAN", "starting_structure": "a calculated one from the Alexandria database"}, "values": {"magnetic_order": "antiferromagnetic", "kind_of_order_is_decided_in_this_method": false, "net_moment_μB_per_formula_unit": 0.0, "site_moments_μB": {"Ti": [0.85, -0.85], "Au": [0.04, -0.04, 0.0]}, "with_spin_orbit": {"sizes_of_spin_moments_μB": {"Ti": 0.84}}, "without_it_on_the_same_k_points": {"sizes_of_spin_moments_μB": {"Ti": 0.85}}, "list_of_orders": [{"order": "parallel spins", "energy_meV_per_magnetic_atom": 0}, {"order": "spins opposed in none of the Ti–Ti pairs at 3.16 Å, none at 4.47 Å and all at 7.65 Å", "energy_meV_per_magnetic_atom": 10.4}, {"order": "the ground state's order (spins opposed in 1/4 of the Ti–Ti pairs at 3.16 Å, half at 4.47 Å and none at 7.65 Å)", "energy_meV_per_magnetic_atom": 16.3}, {"order": "spins opposed in half of the Ti–Ti pairs at 3.16 Å, all at 4.47 Å and all at 7.65 Å", "energy_meV_per_magnetic_atom": 41}, {"order": "spins opposed in all of the Ti–Ti pairs at 3.16 Å, none at 4.47 Å and all at 7.65 Å (0.7 μB on Ti)", "energy_meV_per_magnetic_atom": 64}]}, "ground_state": {"method": "r²SCAN", "program": "dft", "energy_above_hull_meV_per_atom": 73}, "notes_on_the_results": {"notes": ["By their coarse meshes of k-points, the list's energies can be several meV off.", "The magnetic order is undecided, since the lowest states are too close to rank with confidence. One of them has a net moment of 1.1 μB per formula unit, and the values are for another. Spins are opposed in 1/4 of the Ti–Ti pairs at 3.15 Å and in half at 4.46 Å. The spins form (100) layers 3.2 Å apart, two up and two down.", "This is the lowest state found from nine collinear starts. The list's distances and energies, per Ti, are from rougher runs with fewer k-points, on the structure relaxed from parallel spins. With the two compared states relaxed and with the full k-points, this state lies 0.6 meV per Ti below parallel spins. The list leaves out further states, from +43 up.", "In its magnetic order, a distortion shifts atoms by up to 0.08 Å, which is averaged out in the structure that is given."]}}